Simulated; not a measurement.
{"material": "amorphous Sn₀.₆Sc₀.₄O₁.₈ on 4H-SiC", "family": "amorphous insulators on GaN and silicon carbide", "design": {"channel": "4H-SiC", "host": "Sn", "guest": "Sc", "share": 0.4, "nitrogen": 0}, "what": "band alignment of amorphous Sn₀.₆Sc₀.₄O₁.₈ on 4H-SiC(0001)", "method": "The line-up is the mean of 10 stacks in r²SCAN, and the insulator's edges are the median of 6 vibrating cells in dielectric-dependent PBE0. All were quenched with the learned potential PET-MAD. The channel's edges are HSE06's, with spin–orbit coupling. The code is our DFT code, but for the channel's lattice and spin–orbit shift and the permittivity, which are VASP's. The interfaces are abrupt, with no interlayer. A stack has a gap if r²SCAN gives it over 0.3 eV at its one k-point. The others are averaged in, and the barriers are unsound if they are the majority. The optical permittivity is from r²SCAN in VASP.", "check_against_measurements": {"summary": "Barriers for holes were compared with 18 photoemission values from three groups, mostly of simple oxides on GaN. A change of insulator within one group's values was 0.63 eV off, against 1.03 eV for predicting no change, but among the metal oxides alone it was hardly better than predicting no change. Barriers for electrons failed the same check (1.6 eV off, no better than no change), and oxynitrides, the interface's own dipole and the other properties are unchecked.", "properties": {"barrier for holes": {"bar": "missed, with an error in a change of 0.63 eV, where 0.5 was allowed and predicting no change gives 1.03", "least_change_taken_as_resolved": "0.65 eV"}}, "failed": {"barrier for electrons": "an error in a change of 1.63 eV, against a bar of 0.50 and 1.60 for predicting no change"}}, "known_limit": "Against 12 measured cases on GaN and SiC, ten of this method's conduction edges were within about 0.8 eV, as often high as low. MgO's was about 3 eV too low, and that of an oxide of Al and Ti 1.5 eV too high. So a change in the barrier for electrons between insulators was no better than predicting none.", "caveats": ["By our own rule, a cell is partly crystallised if its cations' strongest Bragg peak is over half a perfect crystal's. Glassy ones have 0.15 to 0.4 of it, and some lie between.", "The hybrid's gaps of these glasses can miss those of real films by about 2 eV either way. Silica's is 9.9 eV against a measured 8.9 (Afanas'ev and Stesmans, 2000), and MgO's barriers on GaN are 2.3 eV for holes and 0.1 for electrons, against a measured 1.2 and 2.8 (Supardan and colleagues, 2019)."], "percent_of_stacks_with_a_gap": 80.0, "channel_gap_ev": 3.137, "values": {"electron_barrier_ev": -1.158, "hole_barrier_ev": 1.993, "insulator_gap_ev": 3.972, "density_g_cm3": 5.154, "optical_permittivity": 3.927}, "standard_errors_of_sampling": {"electron_barrier_ev": 0.157, "hole_barrier_ev": 0.137, "insulator_gap_ev": 0.136, "density_g_cm3": 0.092, "optical_permittivity": 0.07}, "partly_crystallised_but_counted_with_the_rest": {"stacks": "1 of 10", "cells_of_the_glass": "0 of 6"}, "definitions": "The barrier for holes is the channel's valence edge less the insulator's, and that for electrons is the insulator's conduction edge less the channel's. By our own rule, the glass's valence edge passes over one filled level for every 20 anions, which in oxides usually puts it 0.2 to 0.7 eV under the highest, and with nitrogen can put it further. Its conduction edge passes over up to as many empty levels that are spread over fewer than ten atoms.", "run_times": ["r²SCAN and HSE06 on the channel's crystal in our DFT code (8 atoms): 8 s on 16 vCPUs (Intel Xeon).", "melt, quench and vibrations of the glass with PET-MAD, 6 runs (112 atoms): 2,767 to 2,899 s each on 4 vCPUs (AMD EPYC).", "r²SCAN relaxation of the glass in our DFT code, 6 runs (112 atoms): 122 to 1,559 s each on 16 vCPUs (AMD EPYC, Intel Xeon).", "levels of the glass in our DFT code, once with HSE06 and twice with dielectric-dependent PBE0, 6 runs (112 atoms): 342 to 696 s each on 16 vCPUs (AMD EPYC, Intel Xeon).", "melt and quench of the insulator on the channel with PET-MAD, 10 runs (278 atoms): 900 to 1,630 s each on 16 vCPUs (AMD EPYC, Intel Xeon).", "r²SCAN relaxation of the stack in our DFT code, 10 runs (374 atoms): 197 to 1,348 s each on 16 vCPUs (Intel Xeon)."]}